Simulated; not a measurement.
{"formula": "Ni3(AsO4)2", "space_group": "P2_1/c", "property": "band gap", "method": {"name": "HSE06, without phonons or spin–orbit coupling", "program": "dft", "known_error": "In our tests on 44 magnetic insulators of 3d metals, HSE06 missed the measured gap, mostly an edge of absorption, by 0.7 eV on average, and was usually too wide."}, "notes": ["Excitations within a partly filled d shell can absorb light far below this gap.", "Coordinates of k are in the reciprocal axes of the conventional cell.", "The remaining notes are on the crystal's structure and ground state.", "r²SCAN+U can choose the wrong magnetic order, or give one to a crystal that really has none."], "structure": {"cell": {"a": 5.776, "b": 9.574, "c": 10.203, "beta": 92.88}, "sites": [["Ni", "4e", 0.1162, 0.1348, 0.4657], ["Ni", "4e", 0.358, 0.1364, 0.216], ["Ni", "4e", 0.3614, 0.6228, 0.5578], ["As", "4e", 0.1254, 0.0561, 0.7953], ["As", "4e", 0.3663, 0.6565, 0.8812], ["O", "4e", 0.1139, 0.0044, 0.1325], ["O", "4e", 0.1179, 0.0072, 0.6356], ["O", "4e", 0.1327, 0.2329, 0.8057], ["O", "4e", 0.1553, 0.7326, 0.965], ["O", "4e", 0.368, 0.019, 0.3815], ["O", "4e", 0.3727, 0.5111, 0.3771], ["O", "4e", 0.3839, 0.7251, 0.729], ["O", "4e", 0.3969, 0.2444, 0.5468]], "relaxed_in": "r²SCAN+U (U = 2.4 eV on Ni)", "starting_structure": "a measured one from the Crystallography Open Database"}, "values": {"band_gap_eV": 4.33, "gap_type": "direct", "valence_top_at": "Γ", "conduction_bottom_at": "Γ", "least_direct_gap_eV": 4.33, "sizes_of_the_largest_moments_within_atomic_spheres_μB": {"Ni": 1.72}}, "ground_state": {"method": "r²SCAN+U", "program": "dft", "energy_above_hull_meV_per_atom": 0, "band_gap_eV": 3.23, "magnetic_order": "antiferromagnetic"}, "notes_on_the_results": {"notes": ["The valence bands are as high at the zone-boundary point k = (0, 0.5, 0), to within 0.01 eV."]}, "run_times": {"this_property": ["HSE06 single point with band energies (52 atoms, 12 k-points, bands at 6 k-points, spin-polarised): 1.8 min on 32 vCPUs (AMD EPYC)."]}}